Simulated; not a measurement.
{"formula": "La9B3C6I5", "space_group": "Pmmn", "property": "Bader charges", "method": {"name": "r²SCAN, with Bader's analysis of the density", "program": "our DFT code", "known_error": "In our tests on over 100 crystals, our DFT code's and VASP's mean charges of an element differed by 0.01 e in the median, and by about 0.3 e at most, in perchlorates, where our DFT code's match a calculation with all the electrons."}, "notes": ["Sites are numbered by element in the order of the structure's list, and are given only where an element's atoms differ by 0.05 e or more.", "A Bader charge is not an oxidation state: in a salt it's usually smaller, and in an alloy it also counts how the atoms share the space.", "Our own script averages the atoms' charges, and gives any maximum of the density on a bond between two like atoms of a non-metal or metalloid to those atoms.", "Electrons between the atoms, as in an electride, count as an atom's unless the density has a maximum there.", "The values leave out spin–orbit coupling."], "values": {"mean_charges_e": {"La": 1.55, "B": 1.26, "C": -2.3, "I": -0.79}, "charges_of_unlike_sites_e": {"La1": 1.61, "La2": 1.48, "La3": 1.59, "La4": 1.49, "La5": 1.6}, "mean_basin_volumes_Å3": {"La": 23.8, "B": 7.8, "C": 19.0, "I": 41.8}}, "structure": {"origin_choice": 2, "cell": {"a": 3.988, "b": 33.889, "c": 8.29}, "sites": [["La", "2a", 0.25, 0.25, 0.0694], ["La", "4e", 0.25, 0.1939, 0.4489], ["La", "4e", 0.25, 0.5091, 0.6836], ["La", "4e", 0.25, 0.5952, 0.422], ["La", "4e", 0.25, 0.6349, 0.8334], ["B", "2b", 0.25, 0.75, 0.7204], ["B", "4e", 0.25, 0.0803, 0.3727], ["C", "4e", 0.25, 0.0437, 0.4704], ["C", "4e", 0.25, 0.1239, 0.3686], ["C", "4e", 0.25, 0.7074, 0.7614], ["I", "2b", 0.25, 0.75, 0.288], ["I", "4e", 0.25, 0.1527, 0.8329], ["I", "4e", 0.25, 0.5487, 0.0699]], "relaxed_in": "r²SCAN", "starting_structure": "a calculated one from the Materials Project"}, "ground_state": {"method": "r²SCAN", "program": "our DFT code", "energy_above_hull_meV_per_atom": 0, "magnetic_order": "none"}, "run_times": {"this_property": ["Our DFT code, r²SCAN single point with Bader charges (46 atoms, 90 k-points): 1.7 min on 16 vCPUs (AMD EPYC)."]}}